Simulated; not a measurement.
{"formula": "Li3PO4", "space_group": "Pmn2_1", "property": "Pockels effect", "method": {"name": "r²SCAN perturbation theory for χ⁽²⁾, the Raman tensors, the Born charges and the vibrations at Γ, in a clamped cell at 0 K and at low optical frequency", "program": "The DFT code, with our own scripts for combining those by Veithen, Gonze and Ghosez's formula", "known_error": "In our tests on ten bulk crystals with gaps over 1.5 eV in r²SCAN, a main entry was typically 16% from the measured one and 0.6 to 1.3 times it, but three or four times off against films of AlN and GaN, and other entries were rougher."}, "notes": ["r is in Voigt's notation, with x, y and z along a, b and c. Symmetry gives the entries that aren't listed, and all change sign in the inverted crystal.", "Each largest value is over all polarisations of the light and directions of the field. The field's sense, which isn't given, is the one that makes r positive, and its parts' signs follow that.", "A field E changes the refractive index n by −n³rE/2.", "The remaining notes are on the crystal's structure and ground state.", "The gap in r²SCAN is typically 20 to 30% too narrow, by our tests."], "structure": {"cell": {"a": 6.086, "b": 5.213, "c": 4.83}, "sites": [["Li", "2a", 0, 0.1581, 0], ["Li", "4b", 0.2473, 0.3272, 0.5009], ["P", "2a", 0, 0.8254, 0.509], ["O", "2a", 0, 0.1065, 0.4072], ["O", "2a", 0, 0.8198, 0.8285], ["O", "4b", 0.2082, 0.6865, 0.4026]], "relaxed_in": "r²SCAN", "starting_structure": "a measured one from the Crystallography Open Database"}, "values": {"largest_r_pm_per_V": 0.98, "largest_n3r_pm_per_V": 3.8, "largest_n3r_over_the_permittivity_along_the_field_pm_per_V": 0.66, "of_the_largest_r": {"light_polarised": "along c", "field": "along c", "electrons_part_pm_per_V": 0.16, "ions_part_pm_per_V": 0.82, "clamped_permittivity_along_the_field": 5.73, "vibrations_that_give_most": [{"frequency_cm-1": 394, "part_pm_per_V": 0.43, "kinetic_energy": "74% on Li and 23% on O"}, {"frequency_cm-1": 1015, "part_pm_per_V": 0.34, "kinetic_energy": "58% on O and 42% on P"}, {"frequency_cm-1": 415, "part_pm_per_V": 0.19, "kinetic_energy": "88% on Li"}]}, "r_pm_per_V": {"r33": 0.98, "r13": -0.4, "r23": -0.31, "r51": -0.28, "r42": -0.2}, "electrons_parts_pm_per_V": {"r33": 0.16, "r13": 0.04, "r23": 0.1, "r51": 0.04, "r42": 0.1}, "ions_parts_pm_per_V": {"r33": 0.82, "r13": -0.44, "r23": -0.42, "r51": -0.32, "r42": -0.31}, "refractive_indices_for_light_polarised": {"along a": 1.562, "along b": 1.557, "along c": 1.57}}, "measured": ["Measured: refractive index 1.55 (at 589 nm, least principal value, optical mineralogy).", "Measured: refractive index 1.557 (at 589 nm, middle principal value, optical mineralogy).", "Measured: refractive index 1.553 (at 589 nm, least principal value, optical mineralogy).", "Measured: refractive index 1.566 (at 589 nm, greatest principal value, optical mineralogy).", "Measured: refractive index 1.55 (lithiophosphate, at 589 nm, least principal value)."], "ground_state": {"method": "r²SCAN", "program": "dft", "energy_above_hull_meV_per_atom": 0, "magnetic_order": "none"}, "notes_on_the_results": {"notes": ["The electrons' response keeps r²SCAN's own gap, which is about 6.9 eV on its k-mesh, though a mesh can miss the band edges. The cell is clamped, as above its acoustic resonances, so the part that a piezoelectric strain adds is left out.", "The product n³r is largest for about the same light and field as r.", "The ratio of n³r to the clamped permittivity along the field is largest for about the same light and field as r."]}, "run_times": {"this_property": ["r²SCAN DFPT Raman tensors and χ⁽²⁾ with their ground state (16 atoms, 36 k-points, 80-point k-mesh for the density and further k-points of its own for the field's response): 17 s on 16 vCPUs (AMD EPYC).", "r²SCAN DFPT Γ-point phonons, permittivity and Born charges with their ground state (16 atoms, 72 k-points, further k-points of its own for the field's response): 23 s on 16 vCPUs (AMD EPYC).", "Together these used 11 vCPU-minutes."]}}